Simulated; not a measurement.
{"formula": "In2S3", "space_group": "R-3", "property": "band gap under pressure", "method": {"name": "r²SCAN, from cells of slightly less and more volume with the shape and atoms relaxed, at 0 K", "program": "dft", "known_error": "In our tests of r²SCAN on nine mostly stiff crystals without moments, the gap's dE/d ln V was on average 1.0 eV from the measured one and its dE/dP 7 meV per GPa, though a soft crystal's error per GPa can be many times that."}, "values": {"gap_slope_with_pressure_meV_per_GPa": 111, "gap_slope_with_log_volume_eV": -6.7, "least_direct_gap_slope_with_log_volume_eV": -6.75, "hydrostatic_bulk_modulus_GPa": 60.1}, "measured": ["Measured on In2S3 (I41/amd): bulk modulus 63 GPa (powder, high-pressure X-ray diffraction).", "Measured on In2S3 (I41/amd): bulk modulus 57 GPa (powder, 300 K, synchrotron X-ray diffraction in a diamond anvil cell).", "Measured on In2S3 (spinel, Fd-3m): pressure slope of the gap 76 meV/GPa (298 K, indirect gap, optical absorption)."], "structure": {"cell": {"a": 6.56, "c": 18.599}, "sites": [["In", "3a", 0, 0, 0], ["In", "3b", 0, 0, 0.5], ["In", "6c", 0, 0, 0.1847], ["S", "18f", 0.0136, 0.3612, 0.7557]], "relaxed_in": "r²SCAN", "starting_structure": "a calculated one from the Open Quantum Materials Database"}, "ground_state": {"method": "r²SCAN", "program": "dft", "energy_above_hull_meV_per_atom": 43, "band_gap_eV": 1.01, "magnetic_order": "none"}, "notes_on_the_results": {"notes": ["With 2% less and more volume (steps of 0.02 in ln V), and the shape and atoms relaxed, the pressure changes by +1.26 and −1.14 GPa, which is a bulk modulus of 60.1 GPa. Each 1% of volume changes a by 0.28% and c by 0.45%.", "The r²SCAN gap changes by +135 meV when squeezed and by −132 meV when stretched, so dE/d ln V is −6.70 eV and dE/dP is 111.5 meV per GPa.", "The least direct gap changes by +137 meV when squeezed and by −133 meV when stretched, so its dE/d ln V is −6.75 eV and its dE/dP is 112.3 meV per GPa.", "The remaining notes are on the crystal's structure and ground state.", "The crystal lies 43 meV per atom above another structure of this formula, a measured one (COD 4000813) in space group I4_1/amd.", "At its size, the gap in r²SCAN is typically 20 to 40% too narrow, by our tests, and can be under half the real one."]}, "run_times": {"this_property": ["r²SCAN relaxation in a fixed cell, 5 runs (10 atoms, 196 k-points): from 4 s (1 step) to 23 s (4 steps) on 16 vCPUs, summing to 47 s.", "r²SCAN single point with band energies, 3 runs (10 atoms, bands at 40 k-points): from 17 s (50 k-points) to 28 s (100 k-points) on 4 vCPUs (Intel Xeon), summing to 69 s.", "Together these used 17 vCPU-minutes."]}}